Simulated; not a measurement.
{"formula": "RbV(SO4)2", "space_group": "R-3", "property": "effective masses", "method": {"name": "r²SCAN+U without spin–orbit coupling or phonons, as the bare bands' conductivity masses, averaged over each edge's carriers at 300 K", "program": "The DFT code and BoltzTraP2 26.3.1"}, "notes": ["A carrier's mass is the harmonic mean over directions.", "The distance to the next band is the least at one k-point, among the states within 0.1 eV of the edge.", "A density-of-states mass is that of one band with both spins which would hold as many carriers.", "The moments are held in their order, which a real crystal may have lost at 300 K. Another order, even of nearly the same energy, can halve or double a heavy mass.", "Values are capped at 50 mₑ. A heavier mass is only rough, and the interpolation's noise can make it far too light.", "These masses can depend strongly on the U, and with the same U two codes differed by a quarter in one of our tests. Real carriers in such a crystal may hop as small polarons, which are left out.", "Coordinates of k are in the reciprocal axes of the conventional cell.", "The remaining notes are on the crystal's structure and ground state.", "In our tests on oxides, the gap in r²SCAN with a U missed measured ones by 0.5 eV on average, and was about as often too wide as too narrow.", "r²SCAN+U can choose the wrong magnetic order, or give one to a crystal that really has none."], "caution": "Some of these results are doubtful; see the notes after them.", "values": {"electron_mass_mₑ": 8.7, "electron_masses_by_direction_mₑ": {"in the ab plane": 5.8, "along c": "over 50"}, "electron_density_of_states_mass_mₑ": 4.7, "effective_density_of_conduction_states_at_300_K_per_cm3": 2.5e+20, "conduction_bottom_at": "Γ", "distance_to_the_next_conduction_band_of_its_spin_eV": 2.0, "distance_to_the_conduction_bottom_of_the_other_spin_eV": 1.3, "hole_mass_mₑ": 6.0, "hole_masses_by_direction_mₑ": {"in the ab plane": 4.0, "along c": "over 50"}, "hole_density_of_states_mass_mₑ": 8.9, "effective_density_of_valence_states_at_300_K_per_cm3": 6.6e+20, "valence_top_at": "zone-boundary point k = (0, 0.5, 1)", "distance_to_the_next_valence_band_of_its_spin_eV": 0.1, "distance_to_the_valence_top_of_the_other_spin_eV": 1.53}, "structure": {"cell": {"a": 4.84, "c": 24.854}, "sites": [["Rb", "3a", 0, 0, 0], ["V", "3b", 0, 0, 0.5], ["S", "6c", 0, 0, 0.2344], ["O", "6c", 0, 0, 0.2928], ["O", "18f", 0.029, 0.3946, 0.8808]], "relaxed_in": "r²SCAN+U (U = 1 eV on V)", "starting_structure": "a calculated one from the Alexandria database"}, "ground_state": {"method": "r²SCAN+U", "program": "dft", "energy_above_hull_meV_per_atom": 0, "magnetic_order": "ferromagnetic", "kind_of_order_is_decided_in_this_method": false}, "notes_on_the_results": {"notes": ["Electrons, whose edge lies at Γ: 5.84 mₑ in the ab plane and 390 along c, with a harmonic mean of 8.70. Their density-of-states mass, that of one band with both spins which would hold as many carriers as all their valleys do, is 4.65 mₑ. At the edge's own wavevector, the next band of its spin lies 2.18 eV higher. Among the states within 0.1 eV of the edge, that vertical distance falls to about 2.00 eV. The other spin's edge lies about 1.30 eV higher.", "Holes, whose edge lies at the zone-boundary point k = (0, 0.5, 1): 3.99 mₑ in the ab plane and 830 along c, with a harmonic mean of 5.97. Their density-of-states mass, that of one band with both spins which would hold as many carriers as all their valleys do, is 8.89 mₑ. At the edge's own wavevector, the next band of its spin lies 0.40 eV lower. Among the states within 0.1 eV of the edge, that vertical distance falls to about 0.10 eV. The other spin's edge lies about 1.53 eV lower.", "The gap of these bands, 1.65 eV, is well under HSE06's, 3.32, but HSE06 can overstate the gaps of such compounds, so either may be the nearer.", "The remaining notes are on the crystal's structure and ground state.", "The magnetic order is undecided, since the lowest states are too close to rank with confidence."], "on_the_method": {"known_error": "We have no test on magnets or on bands as narrow as its electrons' and holes', whose masses depend strongly on the functional and the U, and whose real carriers often hop as small polarons."}}, "run_times": {"this_property": ["r²SCAN+U single point with band energies, 5 runs (12 atoms, 256 k-points, spin-polarised): from 7 s (bands at 18 k-points) to 22 s (bands at 320 k-points) on 16 vCPUs, summing to 80 s.", "BoltzTraP2, band interpolation and Boltzmann transport (12 atoms, 3 bands, 349 irreducible k-points): 6 s on 4 vCPUs (AMD EPYC).", "Together these used 22 vCPU-minutes."]}}